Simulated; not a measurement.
{"formula": "Mn2Al3", "space_group": "P4_132", "property": "phonon-limited electrical resistivity", "method": {"name": "An attempt at harmonic phonons and their coupling to each spin's electrons by linear response in PBEsol, without spin–orbit coupling", "program": "dft", "known_error": "It leaves out magnons and disorder of the spins, and in our tests it gave 0.24 to 0.79 times the measured resistivities of seven magnets that are ordered at 300 K, and Fe's current a polarisation of 21%, against 77% measured in a film (arXiv:2412.20531)."}, "notes": ["It's in PBEsol since the DFT code's linear response in r²SCAN doesn't take magnets.", "The remaining notes are on the crystal's structure and ground state.", "r²SCAN can give a metal moments that are too large, or that the real one lacks, and can choose the wrong order."], "caution": "The crystal's structure or ground state is in some doubt; see the notes after the results.", "values": {"resistivity_300K_microohm_cm": null}, "structure": {"cell": {"a": 6.538}, "sites": [["Mn", "8c", 0.0638, 0.0638, 0.0638], ["Al", "12d", 0.125, 0.2011, 0.4511]], "relaxed_in": "r²SCAN", "starting_structure": "a calculated one from the Materials Project"}, "ground_state": {"method": "r²SCAN", "program": "dft", "energy_above_hull_meV_per_atom": 92, "magnetic_order": "antiferromagnetic"}, "notes_on_the_results": {"notes": ["No value is given. PBEsol loses its moments, so the response would be of another state than the ground state's. Either state may be the real one.", "The remaining notes are on the crystal's structure and ground state.", "In its magnetic order, a distortion strains the crystal by up to 0.9% and shifts atoms by up to 0.04 Å, which is averaged out in the structure that is given."]}, "run_times": {"this_property": ["PBEsol single point (40 atoms, 16 k-points, spin-polarised): 32 s on 4 vCPUs (AMD EPYC).", "PBEsol single point, 2 runs (40 atoms, 180 k-points): 16 s and 81 s (spin-polarised) on 16 vCPUs (AMD EPYC).", "PBEsol relaxation, 2 runs (40 atoms, 72 k-points): 15 s (2 steps) and 2.5 min (spin-polarised, 9 steps) on 16 vCPUs (AMD EPYC).", "Together these used 72 vCPU-minutes."]}}